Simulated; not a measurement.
{"formula": "NbSeCl3", "space_group": "P2/c", "property": "infrared spectrum", "method": {"name": "r²SCAN+rVV10, from the harmonic vibrations at Γ and the Born charges, with the response to a field in r²SCAN", "program": "dft", "known_error": "In our tests of r²SCAN on 200 measured infrared and Raman lines of 41 crystals, half of the frequencies were within 1.6% and nine in ten within 7%, soft ones worst, but no intensity was compared with a measurement."}, "notes": ["By symmetry, the optical modes are 15Ag + 15Bg, seen in Raman spectra alone; and 14Au + 13Bu, seen in infrared spectra alone.", "Only a few kinds of bond are examined in naming a mode's motion, so it may also stretch others.", "The lines are at their harmonic, transverse frequencies. Stability away from Γ wasn't calculated. Intensities are areas, averaged over directions and for a mole of the formula as it's written. A relative one has the largest as 100, and is null where symmetry forbids the line. Brackets give the direction of the field that is absorbed. Only the main shares of the kinetic energy are given."], "caution": "The crystal's structure or ground state is in some doubt; see the notes after the results.", "structure": {"cell": {"a": 6.255, "b": 6.715, "c": 11.932, "beta": 98.67}, "sites": [["Nb", "4g", 0.0732, 0.145, 0.1459], ["Se", "4g", 0.1719, 0.429, 0.3016], ["Cl", "4g", 0.1563, 0.1793, 0.5446], ["Cl", "4g", 0.2508, 0.0507, 0.8046], ["Cl", "4g", 0.3612, 0.2905, 0.0673]], "relaxed_in": "r²SCAN+rVV10", "starting_structure": "a measured one from the Crystallography Open Database"}, "values": {"infrared_active_lines": 27, "strongest_line_cm-1": 327, "its_intensity_km_per_mol": 212, "total_intensity_km_per_mol": 773, "highest_polar_longitudinal_frequency_cm-1": 379, "lines": [{"frequency_cm-1": 37, "symmetry": "Bg", "relative_intensity": null, "raman_active": true, "kinetic_energy": "Se 68%, Nb 18%"}, {"frequency_cm-1": 55, "symmetry": "Bu (⊥ b)", "relative_intensity": 0, "raman_active": false, "kinetic_energy": "Cl 61%, Nb 19%, Se 19%"}, {"frequency_cm-1": 59, "symmetry": "Ag", "relative_intensity": null, "raman_active": true, "kinetic_energy": "Cl 46%, Se 29%, Nb 25%"}, {"frequency_cm-1": 63, "symmetry": "Bu (⊥ b)", "relative_intensity": 5, "raman_active": false, "kinetic_energy": "Se 68%, Cl 29%"}, {"frequency_cm-1": 68, "symmetry": "Au (∥ b)", "relative_intensity": 0, "raman_active": false, "kinetic_energy": "Cl 66%, Nb 23%"}, {"frequency_cm-1": 71, "symmetry": "Bg", "relative_intensity": null, "raman_active": true, "kinetic_energy": "Cl 65%, Se 32%"}, {"frequency_cm-1": 80, "symmetry": "Bg", "relative_intensity": null, "raman_active": true, "kinetic_energy": "Cl 69%, Nb 19%"}, {"frequency_cm-1": 82, "symmetry": "Ag", "relative_intensity": null, "raman_active": true, "kinetic_energy": "Cl 77%"}, {"frequency_cm-1": 88, "symmetry": "Bg", "relative_intensity": null, "raman_active": true, "kinetic_energy": "Se 48%, Cl 34%, Nb 18%"}, {"frequency_cm-1": 99, "symmetry": "Ag", "relative_intensity": null, "raman_active": true, "kinetic_energy": "Se 56%, Cl 28%, Nb 16%"}, {"frequency_cm-1": 99, "symmetry": "Au (∥ b)", "relative_intensity": 1, "raman_active": false, "kinetic_energy": "Cl 78%, Se 17%"}, {"frequency_cm-1": 108, "symmetry": "Bu (⊥ b)", "relative_intensity": 4, "raman_active": false, "kinetic_energy": "Cl 88%"}, {"frequency_cm-1": 122, "symmetry": "Bg", "relative_intensity": null, "raman_active": true, "kinetic_energy": "Nb 48%, Cl 43%"}, {"frequency_cm-1": 122, "symmetry": "Au (∥ b)", "relative_intensity": 1, "raman_active": false, "kinetic_energy": "Se 62%, Cl 36%"}, {"frequency_cm-1": 129, "symmetry": "Ag", "relative_intensity": null, "raman_active": true, "kinetic_energy": "Cl 93%"}, {"frequency_cm-1": 133, "symmetry": "Bg", "relative_intensity": null, "raman_active": true, "kinetic_energy": "Cl 68%, Se 21%"}, {"frequency_cm-1": 135, "symmetry": "Bu (⊥ b)", "relative_intensity": 0, "raman_active": false, "kinetic_energy": "Cl 79%"}, {"frequency_cm-1": 154, "symmetry": "Au (∥ b)", "relative_intensity": 0, "raman_active": false, "kinetic_energy": "Cl 88%"}, {"frequency_cm-1": 154, "symmetry": "Ag", "relative_intensity": null, "raman_active": true, "kinetic_energy": "Cl 60%, Se 36%"}, {"frequency_cm-1": 155, "symmetry": "Bu (⊥ b)", "relative_intensity": 4, "raman_active": false, "kinetic_energy": "Se 48%, Cl 43%"}, {"frequency_cm-1": 156, "symmetry": "Bg", "relative_intensity": null, "raman_active": true, "kinetic_energy": "Cl 82%, Se 16%"}, {"frequency_cm-1": 163, "symmetry": "Bg", "relative_intensity": null, "raman_active": true, "kinetic_energy": "Cl 77%, Se 19%"}, {"frequency_cm-1": 170, "symmetry": "Ag", "relative_intensity": null, "raman_active": true, "kinetic_energy": "Cl 54%, Nb 41%"}, {"frequency_cm-1": 171, "symmetry": "Au (∥ b)", "relative_intensity": 0, "raman_active": false, "kinetic_energy": "Cl 70%, Se 19%"}, {"frequency_cm-1": 173, "symmetry": "Bu (⊥ b)", "relative_intensity": 25, "raman_active": false, "kinetic_energy": "Cl 77%, Nb 16%"}, {"frequency_cm-1": 188, "symmetry": "Ag", "relative_intensity": null, "raman_active": true, "kinetic_energy": "Cl 91%"}, {"frequency_cm-1": 190, "symmetry": "Au (∥ b)", "relative_intensity": 0, "raman_active": false, "kinetic_energy": "Cl 63%, Nb 29%"}, {"frequency_cm-1": 191, "symmetry": "Bu (⊥ b)", "relative_intensity": 3, "raman_active": false, "kinetic_energy": "Cl 72%, Nb 19%"}, {"frequency_cm-1": 196, "symmetry": "Au (∥ b)", "relative_intensity": 0, "raman_active": false, "kinetic_energy": "Cl 77%, Se 17%"}, {"frequency_cm-1": 198, "symmetry": "Ag", "relative_intensity": null, "raman_active": true, "kinetic_energy": "Cl 74%, Se 22%"}, {"frequency_cm-1": 202, "symmetry": "Bu (⊥ b)", "relative_intensity": 13, "raman_active": false, "kinetic_energy": "Cl 56%, Se 34%"}, {"frequency_cm-1": 203, "symmetry": "Bg", "relative_intensity": null, "raman_active": true, "kinetic_energy": "Cl 43%, Se 36%, Nb 21%"}, {"frequency_cm-1": 209, "symmetry": "Au (∥ b)", "relative_intensity": 2, "raman_active": false, "kinetic_energy": "Cl 79%, Se 18%"}, {"frequency_cm-1": 215, "symmetry": "Bg", "relative_intensity": null, "raman_active": true, "kinetic_energy": "Cl 80%, Nb 19%"}, {"frequency_cm-1": 217, "symmetry": "Bu (⊥ b)", "relative_intensity": 30, "raman_active": false, "kinetic_energy": "Cl 57%, Nb 22%, Se 21%", "motion": "stretches Nb–Cl"}, {"frequency_cm-1": 223, "symmetry": "Ag", "relative_intensity": null, "raman_active": true, "kinetic_energy": "Cl 43%, Nb 34%, Se 24%"}, {"frequency_cm-1": 236, "symmetry": "Au (∥ b)", "relative_intensity": 0, "raman_active": false, "kinetic_energy": "Cl 83%, Nb 16%"}, {"frequency_cm-1": 238, "symmetry": "Ag", "relative_intensity": null, "raman_active": true, "kinetic_energy": "Cl 95%", "motion": "stretches Nb–Cl"}, {"frequency_cm-1": 243, "symmetry": "Bg", "relative_intensity": null, "raman_active": true, "kinetic_energy": "Cl 89%", "motion": "stretches Nb–Cl"}, {"frequency_cm-1": 247, "symmetry": "Bg", "relative_intensity": null, "raman_active": true, "kinetic_energy": "Nb 49%, Se 26%, Cl 24%"}, {"frequency_cm-1": 261, "symmetry": "Bu (⊥ b)", "relative_intensity": 14, "raman_active": false, "kinetic_energy": "Nb 45%, Cl 44%", "motion": "stretches Nb–Cl"}, {"frequency_cm-1": 263, "symmetry": "Ag", "relative_intensity": null, "raman_active": true, "kinetic_energy": "Cl 48%, Nb 33%, Se 20%"}, {"frequency_cm-1": 266, "symmetry": "Au (∥ b)", "relative_intensity": 4, "raman_active": false, "kinetic_energy": "Nb 37%, Cl 32%, Se 31%"}, {"frequency_cm-1": 281, "symmetry": "Bg", "relative_intensity": null, "raman_active": true, "kinetic_energy": "Cl 80%, Nb 19%", "motion": "stretches Nb–Cl"}, {"frequency_cm-1": 288, "symmetry": "Bu (⊥ b)", "relative_intensity": 50, "raman_active": false, "kinetic_energy": "Cl 88%", "motion": "stretches Nb–Cl"}, {"frequency_cm-1": 306, "symmetry": "Ag", "relative_intensity": null, "raman_active": true, "kinetic_energy": "Cl 47%, Nb 33%, Se 20%", "motion": "stretches Nb–Cl"}, {"frequency_cm-1": 308, "symmetry": "Au (∥ b)", "relative_intensity": 11, "raman_active": false, "kinetic_energy": "Cl 56%, Nb 39%", "motion": "stretches Nb–Cl"}, {"frequency_cm-1": 321, "symmetry": "Au (∥ b)", "relative_intensity": 2, "raman_active": false, "kinetic_energy": "Se 54%, Cl 42%"}, {"frequency_cm-1": 324, "symmetry": "Ag", "relative_intensity": null, "raman_active": true, "kinetic_energy": "Cl 50%, Se 37%", "motion": "stretches Nb–Cl and Se–Se"}, {"frequency_cm-1": 327, "symmetry": "Bu (⊥ b)", "relative_intensity": 100, "raman_active": false, "kinetic_energy": "Cl 74%, Nb 26%", "motion": "stretches Nb–Cl"}, {"frequency_cm-1": 333, "symmetry": "Bg", "relative_intensity": null, "raman_active": true, "kinetic_energy": "Cl 60%, Nb 35%", "motion": "stretches Nb–Cl"}, {"frequency_cm-1": 340, "symmetry": "Bu (⊥ b)", "relative_intensity": 64, "raman_active": false, "kinetic_energy": "Cl 55%, Nb 39%", "motion": "stretches Nb–Cl"}, {"frequency_cm-1": 341, "symmetry": "Bg", "relative_intensity": null, "raman_active": true, "kinetic_energy": "Cl 71%, Nb 29%", "motion": "stretches Nb–Cl"}, {"frequency_cm-1": 346, "symmetry": "Ag", "relative_intensity": null, "raman_active": true, "kinetic_energy": "Cl 51%, Se 26%, Nb 23%", "motion": "stretches Nb–Cl"}, {"frequency_cm-1": 355, "symmetry": "Au (∥ b)", "relative_intensity": 21, "raman_active": false, "kinetic_energy": "Cl 48%, Nb 30%, Se 22%", "motion": "stretches Nb–Cl"}, {"frequency_cm-1": 365, "symmetry": "Ag", "relative_intensity": null, "raman_active": true, "kinetic_energy": "Nb 53%, Cl 42%", "motion": "stretches Nb–Cl"}, {"frequency_cm-1": 375, "symmetry": "Au (∥ b)", "relative_intensity": 7, "raman_active": false, "kinetic_energy": "Nb 53%, Cl 45%", "motion": "stretches Nb–Cl"}]}, "ground_state": {"method": "r²SCAN+rVV10", "program": "dft", "energy_above_hull_meV_per_atom": 0, "magnetic_order": "none"}, "notes_on_the_results": {"notes": ["The Born charges, as means over directions and each element's atoms, are 2.93 for Nb, 0.15 for Se and −1.03 for Cl. A line's dipole needn't follow from the mean Born charges, since their principal values run from 1.85 to 4.46 for Nb, from −0.30 to 0.86 for Se and from −2.66 to −0.23 for Cl.", "The remaining notes are on the crystal's structure and ground state.", "At its size, the gap in r²SCAN+rVV10 is typically 20 to 40% too narrow, by our tests, and can be under half the real one."]}, "run_times": {"this_property": ["r²SCAN+rVV10 finite-difference Γ-point phonons with their ground state (20 atoms, 48 k-points): 4.8 min on 16 vCPUs (Intel Xeon).", "r²SCAN DFPT permittivity and Born charges with their ground state (20 atoms, 48 k-points, further k-points of its own for the field's response): 44 s on 16 vCPUs (AMD EPYC).", "Together these used 88 vCPU-minutes."]}}